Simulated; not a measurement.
{"step": "MoOCl4* → MoCl4* + O*", "covered_by": "CH3*, 8 in the cell, or 5.9 a nm²", "face": "Mo₃Si(110)", "about": "Part of a network of reactions for the thermal atomic layer deposition of Mo3Si on itself. The slab was cut from the crystal at rev-vdW-DF2's lattice (a = 4.891 Å), and is 6.7 Å thick, with its lowest 44% of atoms held and Si outermost. In rev-vdW-DF2 it had the lowest surface energy of 15 endings of 5 low-index faces that aren't polar, each in its smallest cell, at chemical potentials midway between those of the film's equilibria with its two neighbouring solids. In rev-vdW-DF2's tests of this slab with Cl, CO and an adatom, a finer k-mesh than the energies' moved an energy of adsorption by up to 0.008 eV (0.5%), a wider cell (where the site was the same) by 0.005 eV (0.3%), and more held layers by 0.05 eV (3.1%), where the percentages are of those energies' mean size.", "method": "Plane-wave PAW DFT in our DFT code. rev-vdW-DF2 made the structures and vibrations, from starts that learned potentials proposed, and r²SCAN+rVV10, optB88-vdW and RPBE are single points on those structures. optB88-vdW is close kin to rev-vdW-DF2, so their agreement shows little. RPBE has no dispersion, so it binds large fragments too weakly, to the slab and to each other. A star marks what is adsorbed. Energies are electronic, with no zero-point energy unless they say so. PET-MAD ran with D3 dispersion. The slab is Mo48Si24, with its lowest 32 atoms held, in a cell of 1.35 nm² by 25 Å, with a dipole correction. Its k-mesh is 2×2 shifted for structures and 3×3 shifted for energies, which are extrapolated from a Gaussian smearing of 0.2 eV. Each energy had a search for lower electronic states. rev-vdW-DF2's also tested for a magnet, and the other methods have spin only where it found one. In a bond or a structure the slab's atoms are marked (s) and the layer's (l), and z is from the slab's highest atom under the layer alone. Atoms count as bonded within 1.22 times the sum of their covalent radii plus 0.1 Å, and hollows of different stacking aren't told apart. Wavenumbers are with the slab held still, so by the reduced mass the stretch of a bond to one of its atoms is too low, by up to about half where that atom is much the lighter. The layer is held still too, so the stretch of a heavy atom's bond to one of its light atoms can be several times too low. The layer's copies are spectators, and whatever the equation names is added to them. Every structure has that same count, which stay whole on the slab but are arranged anew, and its energy is taken against the layer alone, as its own search arranged it, which needn't be the lowest way. What is added can squeeze the spectators into the rest of a small cell, which can cost more than on a wide face at this coverage. Only a metal atom that is added, bare or in a complex, may bond to spectators, and not if one of its ligands is their like. Any other bond to one counts as another species, and so as another step. Whether such a layer would form, or last at a process's temperature, isn't tested here. Each reactant and product is at its lowest found, in a cell of its own with the whole layer. But MoOCl4* was sought by landing the free molecule, so a lower form may lie behind a barrier. A path may pass through such a form, and the values still count from the given one.", "the_layer_alone_in_rev-vdW-DF2": {"copies_by_their_bonds": {"C to 1 Si": 8}}, "search": "The learned potential PET-MAD began 18 scans and 40 guesses with the bonds half made, tried tops in 80 further arrangements of the spectators, and refined the lowest. Another search began from a low pose of MoOCl4* that DFT had relaxed, and DFT also tried pulling that apart. DFT tried only the lowest few paths, and a lower one may exist. Moves between sites, of the spectators too, are taken to be faster than the step.", "known_errors": ["Against 15 barriers of small molecules on Ru, Rh, Ir and NiAl, derived from measurements (three are those of functionals that match molecular beams, one of them RPBE), the mean absolute error was 0.41 eV (46% of the mean size) in rev-vdW-DF2, 0.50 (55%) in r²SCAN+rVV10, 0.35 (39%) in optB88-vdW and 0.16 (18%) in RPBE. On average rev-vdW-DF2 put the 7 from the gas 0.56 eV (77%) too low, the 5 splittings on the surface 0.29 eV (31%) too low and the 3 recombinations 0.28 eV (22%) too high. In rev-vdW-DF2, 29 differences between them of over 0.2 eV (0.87 on average) were 58% off, and 86% had the right sign. So rev-vdW-DF2 missed our pass mark (0.2 eV and 25%, with differences under 50% off and 85% right in sign). RPBE met it. Trends between faces are barely tested. No measured case had a halogen, a precursor or a large ligand, or was on Mo or a silicide.", "In all 26 whole reactions that were checked against tabulated enthalpies (of metal halides, carbonyls and RuO₄), all four methods put the way from the gaseous precursor to the film too far uphill, by a mean 1.6 to 1.9 eV a molecule (47% to 57% of the mean size). Their spread doesn't show this error, and how it's shared among the steps is unknown.", "That check is of clean faces. Among spectators only two values were checked, water's binding among O on Ru and CO's barrier to burning among O on Rh (with 0.44 of a layer, against the measured 0.5), and the mean absolute error was 0.18 eV (20% of the mean size) in rev-vdW-DF2, 0.33 (37%) in r²SCAN+rVV10, 0.18 (21%) in optB88-vdW and 0.27 (30%) in RPBE. These are too few for a pass.", "A lower arrangement may exist. A fragment that is no step's reactant has seldom had such a start.", "Of 161 random states and tops on covered faces, a search twice as long from another seed found one lower by over 0.1 eV for 29 (18%), by 1.12 eV at most, and only a higher one for 25. It found one for 1 of the 2 that had none.", "In 14 random cases with no spin in the narrower cells, VASP's r²SCAN+rVV10 gave the saddles' heights over their two ends within 0.008 eV of this program's on average (1.0% of their mean size), and 0.04 eV at worst."], "outcome": "The top is a saddle that was converged on DFT's forces, with a negative curvature along its mode. DFT relaxations from its two sides gave the structures before and after it. Those could stop at 0.05 eV/Å, so either may be a shelf and no true minimum.", "top_above_the_reactants_eV": {"covered": {"rev-vdW-DF2": 0.92, "r²SCAN+rVV10": 0.72, "optB88-vdW": 0.91, "RPBE": 1.02, "range": "0.30 eV, 34% of their mean size (0.20 eV without RPBE)"}, "clean": {"rev-vdW-DF2": 0.47, "r²SCAN+rVV10": 0.45, "optB88-vdW": 0.46, "RPBE": 0.45}}, "top_above_the_free_molecule_eV": {"covered": {"rev-vdW-DF2": -1.68, "r²SCAN+rVV10": -2.18, "optB88-vdW": -1.7, "RPBE": 1.55, "range": "3.73 eV, 210% of their mean size (0.50 eV without RPBE)", "signs": "differ, but only by RPBE's"}, "clean": {"rev-vdW-DF2": -3.01, "r²SCAN+rVV10": -3.22, "optB88-vdW": -3.04, "RPBE": -1.19}}, "rise_of_the_top_from_the_clean_face_eV": {"rev-vdW-DF2": 1.33, "r²SCAN+rVV10": 1.05, "optB88-vdW": 1.34, "RPBE": 2.74, "range": "1.69 eV, 105% of their mean size (0.29 eV without RPBE)", "signs": "agree"}, "entrance": "PET-MAD pressed the molecule through the layer onto the slab and lifted it off in several ways, and DFT relaxed only the highest point of the lowest one or two, with the height of its centre held and springs that keep its bonds from stretching far, which can raise it. A point whose layer then moved by over 0.8 Å is passed over, so the easiest way in may be lower. It lay 5.1 Å from the slab, and at -0.78 eV against the free molecule in rev-vdW-DF2. So no clear barrier over the gas was seen, but the potential may hide one further in. The layer moved by up to 0.6 Å in that relaxation, so a point further in may lie higher.", "rates": {"about": "By transition-state theory, at kT/h over the highest in free energy of the top and the two sides, with no tunnelling, diffusion or count of equivalent paths. Where two fragments meet, a constant is per site, and is to be multiplied by both coverages. The adsorbate's atoms vibrate harmonically on a rigid slab, with imaginary modes and those under 50 cm⁻¹ raised to that, which understates the entropy of what is loosely bound. They leave out the layer's own vibrations and the entropy of its arrangements. The products apart have no energy here, so no rise to them is counted.", "°C": [200, 300, 400], "forward": {"rev-vdW-DF2_zero_point_change_to_the_top_eV": -0.03, "rev-vdW-DF2_prefactor_over_the_top_at_300_°C_per_s": "8.2e+12", "log10_rate_constant_per_s": {"rev-vdW-DF2": [3.3, 5.0, 6.2], "r²SCAN+rVV10": [5.5, 6.8, 7.8], "optB88-vdW": [3.5, 5.1, 6.3], "RPBE": [2.3, 4.2, 5.5], "range": [3.2, 2.6, 2.3], "range_without_RPBE": [2.2, 1.8, 1.6]}}, "from_the_gas": {"about": "Of an ideal gas that is trapped at every collision, and then either leaves or takes this step, on 15 sites a nm². It assumes a free way to where the path begins, which may be a ready hole in the layer, so the real chance may be orders of magnitude lower.", "collisions_per_site_and_s_at_10_Pa": [5100.0, 4600.0, 4300.0], "log10_chance_per_collision_if_the_way_in_is_free": {"rev-vdW-DF2": [0.0, 0.0, 0.0], "r²SCAN+rVV10": [0.0, 0.0, 0.0], "optB88-vdW": [0.0, 0.0, 0.0], "RPBE": [-23.1, -20.1, -17.9], "range": [23.1, 20.1, 17.9], "range_without_RPBE": [0.0, 0.0, 0.0]}}}, "in_rev-vdW-DF2": {"apart": {"MoOCl4*": "Mo to 3 Mo and 1 Si; Cl to 1 Si; Cl to 1 Mo (×2); O to 1 Mo"}, "along_the_path": {"before": {"eV_against_the_top_on_the_structures_mesh": -0.65, "parting_Mo1–O6_Å": 2.08, "bonded": "Mo to 3 Mo and 1 Si; Cl to 1 Si; Cl to 1 Mo (×2); O to 1 Mo and 1 Si"}, "top": {"eV_against_the_top_on_the_structures_mesh": 0.0, "parting_Mo1–O6_Å": 2.82, "bonded": "Mo to 3 Mo and 1 Si; Cl to 1 Si; Cl to 1 Mo (×2); O to 2 Mo and 1 Si"}, "after": {"eV_against_the_top_on_the_structures_mesh": -0.09, "parting_Mo1–O6_Å": 3.3, "bonded": "Mo to 3 Mo and 1 Si; Cl to 1 Mo (×2); O to 2 Mo and 1 Si"}}, "at_the_top": {"bonds_to_the_slab_Å": {"Mo1–Si(s)": [2.44], "Mo1–Mo(s)": [2.61, 3.22, 3.23], "Cl2–Si(s)": [2.46], "Cl3–Mo(s)": [2.44], "Cl4–Mo(s)": [2.4], "O6–Si(s)": [1.68], "O6–Mo(s)": [2.08, 2.51]}, "own_bonds_Å": {"Mo1–Cl2": 2.48, "Mo1–Cl3": 2.47, "Mo1–Cl4": 2.42, "Mo1–Cl5": 2.36}, "bader_charge_e": -2.4, "bader_charges_e": {"Mo1": 1.09, "Cl2": -0.55, "Cl3": -0.53, "Cl4": -0.52, "Cl5": -0.54, "O6": -1.36}, "work_function_eV": {"the_layer_alone": 4.34, "with_it": 4.97}, "moment_of_the_cell_μB": 0.58, "wavenumbers_cm-1": "138i 62 84 101 108 127 136 156 185 199 234 257 271 291 314 337 442 610", "to_the_nearest_spectators_Å": ["O6–H(l) 2.29", "Cl2–H(l) 2.45", "Cl2–H(l) 2.49"], "structure_Å": "Mo1 0.00 0.00 1.48; Cl2 -1.42 -1.87 2.28; Cl3 -2.17 1.11 1.83; Cl4 1.62 -1.77 1.75; Cl5 0.74 0.81 3.57; O6 2.24 1.38 0.46; Mo(s) -2.36 0.78 -0.59; Mo(s) 1.40 -1.99 -0.63; Mo(s) 0.62 1.09 -0.81; Si(s) -1.11 -1.46 -0.12; Mo(s) 3.08 2.40 -1.68; Si(s) 3.38 0.25 -0.05; H(l) 2.27 3.18 1.87; H(l) -2.61 -3.95 1.82; H(l) -3.87 -2.30 2.34"}}, "notes": ["In RPBE the reactant lies above the free molecule at this structure, so barriers and rates from that state mean little there."], "run_times": ["a search for a fragment's layers with the learned potential PET-MAD (168 atoms): 8,028 s on 16 vCPUs (AMD EPYC).", "anneals by molecular dynamics, and relaxations with a learned potential, and not DFT (104 atoms): 115 s on one shared H100.", "relaxations with a learned potential, and not DFT (104 atoms): 2 s on one shared H100.", "rev-vdW-DF2 relaxation of a slab in our DFT code, 5 runs (104 atoms): 123 to 388 s each on 16 vCPUs (AMD EPYC, Intel Xeon).", "rev-vdW-DF2 single point on a slab in our DFT code, with a search for lower electronic states, 3 runs (104 atoms): 43 to 635 s each on 16 vCPUs (AMD EPYC, Intel Xeon).", "a search for a fragment's poses with the learned potential PET-MAD (78 atoms): 909 s on 16 vCPUs (AMD EPYC).", "a search for a step's saddles with the learned potential PET-MAD, 3 runs (78 to 110 atoms): 770 to 2,336 s each on 16 vCPUs (AMD EPYC, Intel Xeon).", "a search for a fragment's poses among spectators with the learned potential PET-MAD (110 atoms): 1,309 s on 16 vCPUs (Intel Xeon).", "rev-vdW-DF2 search for a saddle and its ends in our DFT code, with the learned potential PET-MAD choosing the steps, 3 runs (110 atoms): 2,054 to 3,194 s each on 16 vCPUs (AMD EPYC 9755, Intel Xeon, Intel Xeon 6975P-C).", "r²SCAN+rVV10 single point on a slab in our DFT code, with a search for lower electronic states (104 atoms): 167 s on 16 vCPUs (AMD EPYC).", "optB88-vdW single point on a slab in our DFT code, with a search for lower electronic states (104 atoms): 66 s on 16 vCPUs (AMD EPYC).", "RPBE single point on a slab in our DFT code, with a search for lower electronic states (104 atoms): 99 s on 16 vCPUs (Intel Xeon).", "rev-vdW-DF2 single point on a slab in our DFT code, with a search for lower electronic states (110 atoms): 165 s on 32 vCPUs (AMD EPYC).", "r²SCAN+rVV10 single point on a slab in our DFT code, with a search for lower electronic states (110 atoms): 264 s on 32 vCPUs (AMD EPYC).", "optB88-vdW single point on a slab in our DFT code, with a search for lower electronic states (110 atoms): 378 s on 32 vCPUs (Intel Xeon).", "RPBE single point on a slab in our DFT code, with a search for lower electronic states (110 atoms): 126 s on 32 vCPUs (AMD EPYC).", "rev-vdW-DF2 force constants of an adsorbate by finite differences in our DFT code (110 atoms): 1,435 s on 16 vCPUs (Intel Xeon)."]}